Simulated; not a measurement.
{"formula": "Rh3Se2", "space_group": "C2/c", "property": "band gap", "method": {"name": "HSE06, without phonons or spin–orbit coupling", "program": "dft", "known_error": "In our tests HSE06 closed several narrow gaps, of up to 0.3 eV, and an optical one of 0.75 eV. A zero can also be false where the real crystal has a lower symmetry."}, "notes": ["The calculation keeps the crystal's symmetry, so it could miss a gap that needs orbitals or charges to order, or atoms to pair."], "structure": {"cell": {"a": 11.575, "b": 5.995, "c": 5.168, "beta": 116.13}, "sites": [["Rh", "4e", 0, 0.0157, 0.25], ["Rh", "8f", 0.1133, 0.3879, 0.0941], ["Se", "8f", 0.1532, 0.2269, 0.6666]], "relaxed_in": "r²SCAN", "starting_structure": "a calculated one from the Alexandria database"}, "values": {"band_gap_eV": 0.0}, "ground_state": {"method": "r²SCAN", "program": "dft", "energy_above_hull_meV_per_atom": 110, "band_gap_eV": 0.0, "magnetic_order": "none"}, "run_times": {"this_property": ["HSE06 single point with band energies (10 atoms, 135 k-points, bands at 11 k-points): 50 s on 16 vCPUs (Intel Xeon).", "HSE06 single point (10 atoms, 135 k-points): 21 s on 16 vCPUs (AMD EPYC).", "Together these used 19 vCPU-minutes."]}}